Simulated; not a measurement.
{"formula": "Ti4Nb2C3P3", "space_group": "C2/c", "property": "Bader charges", "method": {"name": "r²SCAN, with Bader's analysis of the density", "program": "our DFT code", "known_error": "In our tests on over 100 crystals, our DFT code's and VASP's mean charges of an element differed by 0.01 e in the median, and by about 0.3 e at most, in perchlorates, where our DFT code's match a calculation with all the electrons."}, "notes": ["A Bader charge is not an oxidation state: in a salt it's usually smaller, and in an alloy it also counts how the atoms share the space.", "Our own script averages the atoms' charges, and gives any maximum of the density on a bond between two like atoms of a non-metal or metalloid to those atoms.", "Electrons between the atoms, as in an electride, count as an atom's unless the density has a maximum there."], "values": {"mean_charges_e": {"Ti": 1.63, "Nb": 1.6, "C": -1.92, "P": -1.32}, "mean_basin_volumes_Å3": {"Ti": 8.7, "Nb": 12.0, "C": 13.0, "P": 19.1}}, "structure": {"cell": {"a": 9.677, "b": 5.59, "c": 11.91, "beta": 105.72}, "sites": [["Ti", "8f", 0.1171, 0.0811, 0.1012], ["Ti", "8f", 0.2152, 0.0846, 0.3988], ["Nb", "8f", 0.0504, 0.4158, 0.898], ["C", "4c", 0.25, 0.25, 0], ["C", "8f", 0.085, 0.2454, 0.5], ["P", "4e", 0, 0.9255, 0.25], ["P", "8f", 0.1713, 0.4122, 0.2504]], "relaxed_in": "r²SCAN", "starting_structure": "a calculated one from the Open Quantum Materials Database"}, "ground_state": {"method": "r²SCAN", "program": "our DFT code", "energy_above_hull_meV_per_atom": 0, "magnetic_order": "none"}, "run_times": {"this_property": ["Our DFT code, r²SCAN single point with Bader charges (24 atoms, 288 k-points): 37 s on 16 vCPUs (Intel Xeon)."]}}